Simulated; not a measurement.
{"formula": "Au3Sn2Si", "space_group": "C2/c", "property": "orbital make-up of the electronic states", "method": {"name": "r²SCAN, with Löwdin's projections of the states", "program": "our DFT code", "known_error": "In our tests on 61 crystals, our DFT code and VASP agreed within 0.05 eV on a centre and 1 point on a share nine times in ten, but another choice of orbitals often changes a share by 10 to 60% of itself, and typically moves a centre by 0.1 eV, or by 0.3 for an early metal's d and 0.7 for a metal's p."}, "notes": ["Our DFT code projects the states on free atoms' orbitals, made orthogonal by Löwdin's method, and our own script averages over energy, so counts and shares are approximate.", "A shell's centre is the mean energy of the middle 80% of its filled states, over all its element's atoms, and its marks are the means around their 10% and 90% points. Its count includes its share of the bonds, so a formally empty shell has one too.", "Energies are from the Fermi level, and states are counted down to −12 eV, or −17 for Sn 5s, Sn 5p and Si 3p. A shell may have gaps between its marks, so its centre is a mean and needn't be a level. Weight in a distant band can pull a mark far out, and the centre too.", "Densities of states are of both spins, and are converged to about 5%, except beside narrow peaks and in dips. Those at the Fermi level are averaged over about 0.1 eV, so beside a steep edge they take in its tail.", "The rest of the states lies in shells that aren't named, such as most elements' outer s, or in no orbital, as between the atoms. Most metals' empty p shells aren't projected on, so their neighbours' counts and shares take in part of that weight.", "These states are calculated without spin–orbit coupling, which would split Au 5d and Sn 5p."], "structure": {"cell": {"a": 10.906, "b": 8.777, "c": 6.542, "beta": 118.98}, "sites": [["Au", "4e", 0, 0.1775, 0.25], ["Au", "8f", 0.1391, 0.3523, 0.0494], ["Sn", "8f", 0.1707, 0.0367, 0.0832], ["Si", "4e", 0, 0.4567, 0.25]], "relaxed_in": "r²SCAN", "starting_structure": "a calculated one from the Alexandria database"}, "values": {"filled_shells": {"Au 5d": {"electrons_per_atom": 9.6, "centre_eV": -5.23, "lower_mark_eV": -6.7, "upper_mark_eV": -3.7}, "Sn 5s": {"electrons_per_atom": 1.7, "centre_eV": -7.08, "lower_mark_eV": -10.0, "upper_mark_eV": -1.7}, "Sn 5p": {"electrons_per_atom": 2.6, "centre_eV": -3.5, "lower_mark_eV": -7.5, "upper_mark_eV": -0.5}, "Si 3p": {"electrons_per_atom": 2.8, "centre_eV": -4.04, "lower_mark_eV": -7.4, "upper_mark_eV": -0.6}}, "states_at_the_fermi_level_per_eV_per_atom": 0.36, "mean_states_per_eV_per_atom_in_ranges_from_the_fermi_level": {"−1.5 to 0 eV": 0.41, "−0.3 to 0 eV": 0.33, "0 to 0.3 eV": 0.33, "0 to 1.5 eV": 0.33}, "shares_at_the_fermi_level_percent": {"Sn 5p": 45, "Si 3p": 20, "Au 5d": 13, "Sn 5s": 6, "the rest": 17}, "states_at_the_fermi_level_per_eV_per_atom_of_its_element": {"Au 5d": 0.09, "Sn 5s": 0.06, "Sn 5p": 0.48, "Si 3p": 0.43}}, "ground_state": {"method": "r²SCAN", "program": "our DFT code", "energy_above_hull_meV_per_atom": 84, "magnetic_order": "none"}, "notes_on_the_results": {"notes": ["Within 1.5 eV of the Fermi level the density of states, per eV and atom and averaged over about 0.1 eV, is highest (0.49) at −0.85 eV. Within 1.5 eV of the Fermi level it is lowest (0.28) at +1.10 eV."]}, "run_times": {"this_property": ["Our DFT code, r²SCAN single point with density of states (12 atoms, 6×6×6 k-mesh, 1,200-point k-mesh for the density of states): 99 s on 16 vCPUs (Intel Xeon)."]}}